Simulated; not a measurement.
{"formula": "YScZnGa", "space_group": "F-43m", "property": "surface energy and work function", "of": {"face": "(1 1 0)", "termination": "YScZnGa, with YScZnGa at 2.44 Å beneath it as cut"}, "method": {"name": "r²SCAN on a slab", "program": "dft", "known_error": "In our r²SCAN tests, work functions were 0.2 eV too low on average and up to 0.7 (37 faces of 16 crystals), and five elements' mean surface energies within 21% of measurement; compounds' are untested."}, "notes": ["The surface stress is rough: in our test on one face of a metal, it went from 0.8 to 1.9 N/m with the mesh and the thickness.", "The slab is bare and stoichiometric. A learned potential (PET-OMat) chose its cut and starting positions, from which r²SCAN relaxed it. A reconstruction may have been missed, and no other thickness was tried."], "values": {"surface_energy_J_per_m2": 1.25, "work_function_eV": 3.73, "tensile_surface_stress_averaged_over_directions_N_per_m": 1.4, "outer_atoms_move_out_from_slab_middle_A": {"Sc": -0.07, "Ga": -0.05, "Y": 0.15, "Zn": -0.04}}, "structure": {"cell": {"a": 6.903}, "sites": [["Y", "4a", 0, 0, 0], ["Sc", "4b", 0.5, 0.5, 0.5], ["Zn", "4c", 0.25, 0.25, 0.25], ["Ga", "4d", 0.75, 0.75, 0.75]], "relaxed_in": "r²SCAN", "starting_structure": "a calculated one from the Alexandria database", "slab": {"atoms": 24, "thickness_A": 14.6, "surface_cell": {"a": 4.88, "b": 6.9, "gamma": 90.0}}}, "ground_state": {"method": "r²SCAN", "program": "dft", "energy_above_hull_meV_per_atom": 55, "magnetic_order": "none"}, "notes_on_the_results": {"notes": ["The cut breaks 11.9 Y–Sc (3.45 Å), 5.9 Sc–Ga (2.99 Å), 5.9 Sc–Zn (2.99 Å), 5.9 Y–Ga (2.99 Å) and 5.9 Y–Zn (2.99 Å) bonds per nm², for the two new faces together."]}, "run_times": {"this_property": ["The learned potential PET-OMat, first guess at the structure, which DFT may not use (4 atoms): 7 s on 4 vCPUs (AMD EPYC).", "The learned potential PET-OMat, screening and relaxations of candidate slabs, 3 runs (at most 112 atoms): from 18 s (1 face) to 80 s (8 faces) on 16 vCPUs, summing to 2.0 min.", "r²SCAN relaxation in a fixed cell, 4 runs (cell with vacuum): from 10 s (16 atoms, 64 k-points, 5 steps) to 2.0 min (32 atoms, 40 k-points, 5 steps) on 16 vCPUs, summing to 4.2 min.", "r²SCAN single point, 5 runs: from 9 s (16 atoms, 144 k-points, cell with vacuum) to 92 s (32 atoms, 84 k-points, cell with vacuum) on 16 vCPUs (AMD EPYC), summing to 3.2 min.", "r²SCAN single point, 3 runs (4 atoms): from 51 s (2,448 k-points) to 3.2 min (2,592 k-points) on 4 vCPUs (Intel Xeon), summing to 4.9 min.", "Together these used 2.8 vCPU-hours.", "These runs were for 4 cuts of its faces together."]}}